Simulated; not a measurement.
{"material": "amorphous Ti₀.₇Sn₀.₃O₂ on 4H-SiC", "family": "amorphous insulators on GaN and silicon carbide", "design": {"channel": "4H-SiC", "host": "Ti", "guest": "Sn", "share": 0.3, "nitrogen": 0}, "what": "one periodic stack of amorphous Ti₀.₇Sn₀.₃O₂ and 4H-SiC(0001), with two interfaces", "formula": "Sn10Ti23C120H24O78Si120", "method": "Quenched from the melt with the learned potential PET-MAD, and partly relaxed in r²SCAN with the channel's inner planes held. The barriers use this stack's line-up, HSE06 edges for the channel, and dielectric-dependent PBE0 edges for the vibrating glass. The channel is two mirrored halves, whose backs are capped with hydrogen and face each other across a gap.", "check_against_measurements": {"summary": "Barriers for holes were compared with 18 photoemission values from three groups, mostly of simple oxides on GaN. A change of insulator within one group's values was 0.63 eV off, against 1.03 eV for predicting no change, but among the metal oxides alone it was hardly better than predicting no change. Barriers for electrons failed the same check (1.6 eV off, no better than no change), and oxynitrides, the interface's own dipole and the other properties are unchecked.", "properties": {"barrier for holes": {"bar": "missed, with an error in a change of 0.63 eV, where 0.5 was allowed and predicting no change gives 1.03", "least_change_taken_as_resolved": "0.65 eV"}}, "failed": {"barrier for electrons": "an error in a change of 1.63 eV, against a bar of 0.50 and 1.60 for predicting no change"}}, "known_limit": "Against 12 measured cases on GaN and SiC, ten of this method's conduction edges were within about 0.8 eV, as often high as low. MgO's was about 3 eV too low, and that of an oxide of Al and Ti 1.5 eV too high. So a change in the barrier for electrons between insulators was no better than predicting none.", "caveats": ["By our own rule, a cell is partly crystallised if its cations' strongest Bragg peak is over half a perfect crystal's. Glassy ones have 0.15 to 0.4 of it, and some lie between.", "The hybrid's gaps of these glasses can miss those of real films by about 2 eV either way. Silica's is 9.9 eV against a measured 8.9 (Afanas'ev and Stesmans, 2000), and MgO's barriers on GaN are 2.3 eV for holes and 0.1 for electrons, against a measured 1.2 and 2.8 (Supardan and colleagues, 2019)."], "quench_ps": 13.8, "partly_crystallised": false, "strongest_bragg_peak_of_the_cations": 0.241, "barriers_ev": {"electrons": -0.114, "holes": 1.753}, "r2scan_gap_at_one_k_point_ev": 1.465, "largest_force_left_ev_angstrom": 0.072, "structure_from_learned_potential": {"lattice_angstrom": [[9.228, 5.328, 0.0], [-9.228, 5.328, 0.0], [0.0, 0.0, 44.776]], "sites_fractional": [["Si", 0.9994, 0.5, 0.6123], ["Si", 0.1673, 0.8334, 0.6121], ["Si", 0.9983, 0.9993, 0.6126], ["Si", 0.1677, 0.3344, 0.6127], ["Si", 0.3359, 0.6656, 0.6115], ["Si", 0.3363, 0.1637, 0.6123], ["Si", 0.4969, 0.4944, 0.6122], ["Si", 0.6687, 0.8364, 0.6122], ["Si", 0.5009, 0.0003, 0.6114], ["Si", 0.6678, 0.3309, 0.6115], ["Si", 0.8304, 0.663, 0.6127], ["Si", 0.8335, 0.1662, 0.6117], ["C", 0.1681, 0.6661, 0.5985], ["C", 0.3343, 0.9987, 0.5974], ["C", 0.1685, 0.1658, 0.5993], ["C", 0.3339, 0.4991, 0.5976], ["C", 0.5009, 0.8338, 0.598], ["C", 0.5012, 0.3313, 0.5979], ["C", 0.6641, 0.6657, 0.5991], ["C", 0.8339, 0.0006, 0.5975], ["C", 0.6672, 0.1656, 0.5975], ["C", 0.8325, 0.4983, 0.5977], ["C", 0.9986, 0.8319, 0.5988], ["C", 0.0001, 0.3329, 0.5983], ["Si", 0.1669, 0.6665, 0.5561], ["Si", 0.3334, 0.9998, 0.5557], ["Si", 0.167, 0.1664, 0.5565], ["Si", 0.3334, 0.4998, 0.5558], ["Si", 0.5001, 0.8334, 0.5558], ["Si", 0.5002, 0.333, 0.5558], ["Si", 0.666, 0.6665, 0.5564], ["Si", 0.8334, 0.0001, 0.5557], ["Si", 0.6668, 0.1666, 0.5556], ["Si", 0.8331, 0.4996, 0.5559], ["Si", 0.9996, 0.8331, 0.5563], ["Si", 0.9999, 0.3332, 0.5562], ["C", 0.1667, 0.5, 0.5419], ["C", 0.3333, 0.8333, 0.5419], ["C", 0.1667, 1.0, 0.5419], ["C", 0.3333, 0.3333, 0.5419], ["C", 0.5, 0.6667, 0.5419], ["C", 0.5, 0.1667, 0.5419], ["C", 0.6667, 0.5, 0.5419], ["C", 0.8333, 0.8333, 0.5419], ["C", 0.6667, 1.0, 0.5419], ["C", 0.8333, 0.3333, 0.5419], ["C", 0.0, 0.6667, 0.5419], ["C", 0.0, 0.1667, 0.5419], ["Si", 0.1667, 0.5, 0.4996], ["Si", 0.3333, 0.8333, 0.4996], ["Si", 0.1667, 1.0, 0.4996], ["Si", 0.3333, 0.3333, 0.4996], ["Si", 0.5, 0.6667, 0.4996], ["Si", 0.5, 0.1667, 0.4996], ["Si", 0.6667, 0.5, 0.4996], ["Si", 0.8333, 0.8333, 0.4996], ["Si", 0.6667, 1.0, 0.4996], ["Si", 0.8333, 0.3333, 0.4996], ["Si", 0.0, 0.6667, 0.4996], ["Si", 0.0, 0.1667, 0.4996], ["C", 0.1667, 0.6667, 0.4855], ["C", 0.3333, 0.0, 0.4855], ["C", 0.1667, 0.1667, 0.4855], ["C", 0.3333, 0.5, 0.4855], ["C", 0.5, 0.8333, 0.4855], ["C", 0.5, 0.3333, 0.4855], ["C", 0.6667, 0.6667, 0.4855], ["C", 0.8333, 0.0, 0.4855], ["C", 0.6667, 0.1667, 0.4855], ["C", 0.8333, 0.5, 0.4855], ["C", 0.0, 0.8333, 0.4855], ["C", 0.0, 0.3333, 0.4855], ["Si", 0.1667, 0.6667, 0.4433], ["Si", 0.3333, 0.0, 0.4433], ["Si", 0.1667, 0.1667, 0.4433], ["Si", 0.3333, 0.5, 0.4433], ["Si", 0.5, 0.8333, 0.4433], ["Si", 0.5, 0.3333, 0.4433], ["Si", 0.6667, 0.6667, 0.4433], ["Si", 0.8333, 0.0, 0.4433], ["Si", 0.6667, 0.1667, 0.4433], ["Si", 0.8333, 0.5, 0.4433], ["Si", 0.0, 0.8333, 0.4433], ["Si", 0.0, 0.3333, 0.4433], ["C", 1.0, 0.5, 0.4294], ["C", 0.1667, 0.8333, 0.4294], ["C", 0.0, 0.0, 0.4294], ["C", 0.1667, 0.3333, 0.4294], ["C", 0.3333, 0.6667, 0.4294], ["C", 0.3333, 0.1667, 0.4294], ["C", 0.5, 0.5, 0.4294], ["C", 0.6667, 0.8333, 0.4294], ["C", 0.5, 1.0, 0.4294], ["C", 0.6667, 0.3333, 0.4294], ["C", 0.8333, 0.6667, 0.4294], ["C", 0.8333, 0.1667, 0.4294], ["Si", 1.0, 0.5, 0.3871], ["Si", 0.1667, 0.8333, 0.3871], ["Si", 0.0, 0.0, 0.3871], ["Si", 0.1667, 0.3333, 0.3871], ["Si", 0.3333, 0.6667, 0.3871], ["Si", 0.3333, 0.1667, 0.3871], ["Si", 0.5, 0.5, 0.3871], ["Si", 0.6667, 0.8333, 0.3871], ["Si", 0.5, 1.0, 0.3871], ["Si", 0.6667, 0.3333, 0.3871], ["Si", 0.8333, 0.6667, 0.3871], ["Si", 0.8333, 0.1667, 0.3871], ["C", 0.1667, 0.6667, 0.373], ["C", 0.3333, 0.0, 0.373], ["C", 0.1667, 0.1667, 0.373], ["C", 0.3333, 0.5, 0.373], ["C", 0.5, 0.8333, 0.373], ["C", 0.5, 0.3333, 0.373], ["C", 0.6667, 0.6667, 0.373], ["C", 0.8333, 0.0, 0.373], ["C", 0.6667, 0.1667, 0.373], ["C", 0.8333, 0.5, 0.373], ["C", 0.0, 0.8333, 0.373], ["C", 0.0, 0.3333, 0.373], ["H", 0.1667, 0.6667, 0.3491], ["H", 0.3333, 0.0, 0.3491], ["H", 0.1667, 0.1667, 0.3491], ["H", 0.3333, 0.5, 0.3491], ["H", 0.5, 0.8333, 0.3491], ["H", 0.5, 0.3333, 0.3491], ["H", 0.6667, 0.6667, 0.3491], ["H", 0.8333, 0.0, 0.3491], ["H", 0.6667, 0.1667, 0.3491], ["H", 0.8333, 0.5, 0.3491], ["H", 0.0, 0.8333, 0.3491], ["H", 0.0, 0.3333, 0.3491], ["Si", 0.9951, 0.507, 0.9987], ["Si", 0.1635, 0.841, 0.9998], ["Si", 0.9955, 0.0058, 0.9998], ["Si", 0.1636, 0.3405, 0.9986], ["Si", 0.3282, 0.6707, 0.0008], ["Si", 0.3316, 0.1731, 0.0012], ["Si", 0.4961, 0.5019, 0.0005], ["Si", 0.6586, 0.8304, 0.9995], ["Si", 0.4966, 0.0068, 0.9983], ["Si", 0.6626, 0.3404, 0.9989], ["Si", 0.8326, 0.6731, 0.0013], ["Si", 0.8266, 0.1675, 0.9986], ["C", 0.1616, 0.6716, 0.0138], ["C", 0.3317, 0.0046, 0.0139], ["C", 0.163, 0.1728, 0.0134], ["C", 0.3297, 0.5034, 0.014], ["C", 0.4961, 0.8388, 0.0134], ["C", 0.4978, 0.3372, 0.015], ["C", 0.6628, 0.668, 0.0145], ["C", 0.8267, 0.0012, 0.0133], ["C", 0.6635, 0.1718, 0.0127], ["C", 0.8298, 0.5034, 0.0139], ["C", 0.9989, 0.8408, 0.0148], ["C", 0.9948, 0.3366, 0.0125], ["Si", 0.1654, 0.6674, 0.056], ["Si", 0.3333, 0.0004, 0.0561], ["Si", 0.1659, 0.1679, 0.0559], ["Si", 0.3325, 0.5001, 0.0561], ["Si", 0.4995, 0.8348, 0.0558], ["Si", 0.5001, 0.3341, 0.0565], ["Si", 0.666, 0.6669, 0.0564], ["Si", 0.8321, 0.0001, 0.0558], ["Si", 0.6661, 0.1675, 0.0555], ["Si", 0.8328, 0.5002, 0.056], ["Si", 0.0002, 0.8349, 0.0564], ["Si", 0.999, 0.3339, 0.0554], ["C", 0.1667, 0.5, 0.0702], ["C", 0.3333, 0.8333, 0.0702], ["C", 0.1667, 1.0, 0.0702], ["C", 0.3333, 0.3333, 0.0702], ["C", 0.5, 0.6667, 0.0702], ["C", 0.5, 0.1667, 0.0702], ["C", 0.6667, 0.5, 0.0702], ["C", 0.8333, 0.8333, 0.0702], ["C", 0.6667, 1.0, 0.0702], ["C", 0.8333, 0.3333, 0.0702], ["C", 0.0, 0.6667, 0.0702], ["C", 0.0, 0.1667, 0.0702], ["Si", 0.1667, 0.5, 0.1125], ["Si", 0.3333, 0.8333, 0.1125], ["Si", 0.1667, 1.0, 0.1125], ["Si", 0.3333, 0.3333, 0.1125], ["Si", 0.5, 0.6667, 0.1125], ["Si", 0.5, 0.1667, 0.1125], ["Si", 0.6667, 0.5, 0.1125], ["Si", 0.8333, 0.8333, 0.1125], ["Si", 0.6667, 1.0, 0.1125], ["Si", 0.8333, 0.3333, 0.1125], ["Si", 0.0, 0.6667, 0.1125], ["Si", 0.0, 0.1667, 0.1125], ["C", 0.1667, 0.6667, 0.1266], ["C", 0.3333, 0.0, 0.1266], ["C", 0.1667, 0.1667, 0.1266], ["C", 0.3333, 0.5, 0.1266], ["C", 0.5, 0.8333, 0.1266], ["C", 0.5, 0.3333, 0.1266], ["C", 0.6667, 0.6667, 0.1266], ["C", 0.8333, 0.0, 0.1266], ["C", 0.6667, 0.1667, 0.1266], ["C", 0.8333, 0.5, 0.1266], ["C", 0.0, 0.8333, 0.1266], ["C", 0.0, 0.3333, 0.1266], ["Si", 0.1667, 0.6667, 0.1687], ["Si", 0.3333, 0.0, 0.1687], ["Si", 0.1667, 0.1667, 0.1687], ["Si", 0.3333, 0.5, 0.1687], ["Si", 0.5, 0.8333, 0.1687], ["Si", 0.5, 0.3333, 0.1687], ["Si", 0.6667, 0.6667, 0.1687], ["Si", 0.8333, 0.0, 0.1687], ["Si", 0.6667, 0.1667, 0.1687], ["Si", 0.8333, 0.5, 0.1687], ["Si", 0.0, 0.8333, 0.1687], ["Si", 0.0, 0.3333, 0.1687], ["C", 1.0, 0.5, 0.1826], ["C", 0.1667, 0.8333, 0.1826], ["C", 0.0, 0.0, 0.1826], ["C", 0.1667, 0.3333, 0.1826], ["C", 0.3333, 0.6667, 0.1826], ["C", 0.3333, 0.1667, 0.1826], ["C", 0.5, 0.5, 0.1826], ["C", 0.6667, 0.8333, 0.1826], ["C", 0.5, 1.0, 0.1826], ["C", 0.6667, 0.3333, 0.1826], ["C", 0.8333, 0.6667, 0.1826], ["C", 0.8333, 0.1667, 0.1826], ["Si", 1.0, 0.5, 0.2249], ["Si", 0.1667, 0.8333, 0.2249], ["Si", 0.0, 0.0, 0.2249], ["Si", 0.1667, 0.3333, 0.2249], ["Si", 0.3333, 0.6667, 0.2249], ["Si", 0.3333, 0.1667, 0.2249], ["Si", 0.5, 0.5, 0.2249], ["Si", 0.6667, 0.8333, 0.2249], ["Si", 0.5, 1.0, 0.2249], ["Si", 0.6667, 0.3333, 0.2249], ["Si", 0.8333, 0.6667, 0.2249], ["Si", 0.8333, 0.1667, 0.2249], ["C", 0.1667, 0.6667, 0.239], ["C", 0.3333, 0.0, 0.239], ["C", 0.1667, 0.1667, 0.239], ["C", 0.3333, 0.5, 0.239], ["C", 0.5, 0.8333, 0.239], ["C", 0.5, 0.3333, 0.239], ["C", 0.6667, 0.6667, 0.239], ["C", 0.8333, 0.0, 0.239], ["C", 0.6667, 0.1667, 0.239], ["C", 0.8333, 0.5, 0.239], ["C", 0.0, 0.8333, 0.239], ["C", 0.0, 0.3333, 0.239], ["H", 0.1667, 0.6667, 0.2629], ["H", 0.3333, 0.0, 0.2629], ["H", 0.1667, 0.1667, 0.2629], ["H", 0.3333, 0.5, 0.2629], ["H", 0.5, 0.8333, 0.2629], ["H", 0.5, 0.3333, 0.2629], ["H", 0.6667, 0.6667, 0.2629], ["H", 0.8333, 0.0, 0.2629], ["H", 0.6667, 0.1667, 0.2629], ["H", 0.8333, 0.5, 0.2629], ["H", 0.0, 0.8333, 0.2629], ["H", 0.0, 0.3333, 0.2629], ["O", 0.3595, 0.8596, 0.6957], ["O", 0.6722, 0.2341, 0.8514], ["Sn", 0.8671, 0.5276, 0.6766], ["Ti", 0.1747, 0.1384, 0.7288], ["O", 0.9521, 0.368, 0.8489], ["Ti", 0.5435, 0.4629, 0.8279], ["O", 0.6515, 0.9203, 0.7531], ["O", 0.4444, 0.3924, 0.7934], ["O", 0.9055, 0.6687, 0.7074], ["O", 0.8325, 0.1309, 0.9059], ["O", 0.3784, 0.6108, 0.7646], ["Ti", 0.8698, 0.0246, 0.6775], ["O", 0.8374, 0.888, 0.8025], ["O", 0.6687, 0.3206, 0.6489], ["O", 0.0028, 0.1685, 0.7017], ["O", 0.3759, 0.9693, 0.9006], ["O", 0.1714, 0.3456, 0.6484], ["O", 0.3578, 0.158, 0.6489], ["O", 0.9042, 0.4862, 0.8063], ["Ti", 0.4719, 0.8074, 0.768], ["O", 0.6455, 0.4603, 0.6941], ["O", 0.1086, 0.19, 0.9066], ["O", 0.032, 0.3926, 0.9166], ["O", 0.7466, 0.5725, 0.8475], ["O", 0.4208, 0.2276, 0.9115], ["Sn", 0.4678, 0.104, 0.7478], ["O", 0.567, 0.8864, 0.9145], ["Ti", 0.0015, 0.2175, 0.9318], ["Ti", 0.9577, 0.3441, 0.8008], ["Ti", 0.9807, 0.559, 0.9217], ["O", 0.7949, 0.8278, 0.9187], ["O", 0.4343, 0.0155, 0.844], ["O", 0.8163, 0.6464, 0.6484], ["Sn", 0.317, 0.488, 0.677], ["O", 0.497, 0.0224, 0.9611], ["O", 0.1916, 0.3211, 0.7456], ["O", 0.1107, 0.9591, 0.9149], ["Ti", 0.3036, 0.9726, 0.6766], ["Ti", 0.7728, 0.6919, 0.883], ["O", 0.1692, 0.662, 0.9132], ["O", 0.7048, 0.6789, 0.7517], ["O", 0.9898, 0.012, 0.9631], ["Ti", 0.9097, 0.5306, 0.8448], ["O", 0.0375, 0.1373, 0.8466], ["Sn", 0.2568, 0.8491, 0.8663], ["Sn", 0.3039, 0.0286, 0.9357], ["O", 0.3498, 0.7281, 0.8611], ["O", 0.3268, 0.1665, 0.7511], ["Ti", 0.9471, 0.8417, 0.9387], ["O", 0.9318, 0.333, 0.7602], ["Ti", 0.0856, 0.0501, 0.877], ["Ti", 0.5371, 0.3886, 0.9368], ["O", 0.0226, 0.0181, 0.7507], ["O", 0.3567, 0.6663, 0.6484], ["Ti", 0.862, 0.9966, 0.8342], ["Ti", 0.693, 0.1836, 0.6775], ["Sn", 0.7115, 0.6629, 0.7083], ["O", 0.8413, 0.3356, 0.6976], ["Ti", 0.4787, 0.168, 0.8735], ["O", 0.9266, 0.6919, 0.9098], ["Sn", 0.5117, 0.8337, 0.6764], ["O", 0.3169, 0.663, 0.9648], ["O", 0.6815, 0.0245, 0.6941], ["O", 0.3755, 0.8957, 0.7552], ["O", 0.5055, 0.0031, 0.6486], ["O", 0.5055, 0.8521, 0.8078], ["O", 0.5919, 0.1744, 0.783], ["O", 0.1563, 0.3513, 0.9616], ["O", 0.9931, 0.5202, 0.9624], ["O", 0.0664, 0.703, 0.851], ["O", 0.8288, 0.1446, 0.8093], ["Sn", 0.029, 0.3467, 0.7231], ["O", 0.6554, 0.3522, 0.9623], ["O", 0.4746, 0.4637, 0.6486], ["O", 0.8528, 0.4521, 0.8891], ["O", 0.5106, 0.6577, 0.6958], ["O", 0.8224, 0.1605, 0.6486], ["O", 0.3912, 0.5773, 0.916], ["O", 0.1612, 0.8599, 0.9633], ["O", 0.9053, 0.881, 0.8647], ["O", 0.4701, 0.3158, 0.8542], ["O", 0.2023, 0.02, 0.7009], ["O", 0.2347, 0.0363, 0.8628], ["O", 0.1769, 0.5127, 0.7016], ["O", 0.6142, 0.7142, 0.8789], ["Ti", 0.3008, 0.4285, 0.7785], ["Ti", 0.2305, 0.541, 0.9335], ["O", 0.6761, 0.8558, 0.6488], ["O", 0.513, 0.1632, 0.7002], ["O", 0.9971, 0.5061, 0.6483], ["O", 0.639, 0.5354, 0.9125], ["O", 0.681, 0.9609, 0.85], ["Ti", 0.5158, 0.7603, 0.8478], ["Sn", 0.6146, 0.0732, 0.8189], ["Sn", 0.8178, 0.888, 0.7587], ["O", 0.491, 0.4916, 0.9642], ["O", 0.8469, 0.6908, 0.9656], ["O", 0.6344, 0.1878, 0.9052], ["O", 0.8143, 0.8799, 0.7044], ["O", 0.9812, 0.0038, 0.6488], ["Ti", 0.825, 0.2733, 0.8795], ["O", 0.6354, 0.8064, 0.9638], ["O", 0.1501, 0.4001, 0.8017], ["O", 0.3419, 0.1857, 0.965], ["Ti", 0.5836, 0.7335, 0.9248], ["Ti", 0.4786, 0.3145, 0.6776], ["Ti", 0.6551, 0.0668, 0.9298], ["O", 0.1788, 0.8485, 0.6481], ["O", 0.4824, 0.5911, 0.8302], ["O", 0.3415, 0.3263, 0.6974], ["O", 0.8175, 0.1566, 0.9615]]}, "structure_after_r2scan": {"lattice_angstrom": [[9.228, 5.328, 0.0], [-9.228, 5.328, 0.0], [0.0, 0.0, 44.776]], "sites_fractional": [["Si", 0.0016, 0.4985, 0.6122], ["Si", 0.1684, 0.8315, 0.6118], ["Si", 0.9996, 0.9974, 0.6124], ["Si", 0.1686, 0.3323, 0.6128], ["Si", 0.3372, 0.6634, 0.6116], ["Si", 0.3378, 0.1617, 0.6122], ["Si", 0.4982, 0.4921, 0.6124], ["Si", 0.6702, 0.8341, 0.6121], ["Si", 0.5019, 0.998, 0.6115], ["Si", 0.6699, 0.3291, 0.6116], ["Si", 0.8311, 0.6608, 0.6129], ["Si", 0.835, 0.1642, 0.6117], ["C", 0.1697, 0.6647, 0.5986], ["C", 0.3352, 0.9969, 0.5975], ["C", 0.1697, 0.1643, 0.5994], ["C", 0.335, 0.4971, 0.5978], ["C", 0.5021, 0.8318, 0.5982], ["C", 0.503, 0.3297, 0.5982], ["C", 0.6652, 0.6636, 0.5993], ["C", 0.8352, 0.9988, 0.5975], ["C", 0.6683, 0.1637, 0.5978], ["C", 0.8341, 0.4969, 0.5979], ["C", 0.9993, 0.8298, 0.599], ["C", 0.0013, 0.3312, 0.5985], ["Si", 0.1672, 0.6662, 0.5561], ["Si", 0.3336, 0.9995, 0.5556], ["Si", 0.1672, 0.1661, 0.5564], ["Si", 0.3336, 0.4995, 0.5558], ["Si", 0.5002, 0.833, 0.5558], ["Si", 0.5006, 0.3328, 0.5559], ["Si", 0.6661, 0.6661, 0.5564], ["Si", 0.8336, 0.9998, 0.5557], ["Si", 0.667, 0.1663, 0.5557], ["Si", 0.8333, 0.4993, 0.5559], ["Si", 0.9995, 0.8326, 0.5563], ["Si", 0.0001, 0.3328, 0.5561], ["C", 0.1667, 0.5, 0.5419], ["C", 0.3333, 0.8333, 0.5419], ["C", 0.1667, 1.0, 0.5419], ["C", 0.3333, 0.3333, 0.5419], ["C", 0.5, 0.6667, 0.5419], ["C", 0.5, 0.1667, 0.5419], ["C", 0.6667, 0.5, 0.5419], ["C", 0.8333, 0.8333, 0.5419], ["C", 0.6667, 1.0, 0.5419], ["C", 0.8333, 0.3333, 0.5419], ["C", 0.0, 0.6667, 0.5419], ["C", 0.0, 0.1667, 0.5419], ["Si", 0.1667, 0.5, 0.4996], ["Si", 0.3333, 0.8333, 0.4996], ["Si", 0.1667, 1.0, 0.4996], ["Si", 0.3333, 0.3333, 0.4996], ["Si", 0.5, 0.6667, 0.4996], ["Si", 0.5, 0.1667, 0.4996], ["Si", 0.6667, 0.5, 0.4996], ["Si", 0.8333, 0.8333, 0.4996], ["Si", 0.6667, 1.0, 0.4996], ["Si", 0.8333, 0.3333, 0.4996], ["Si", 0.0, 0.6667, 0.4996], ["Si", 0.0, 0.1667, 0.4996], ["C", 0.1667, 0.6667, 0.4855], ["C", 0.3333, 0.0, 0.4855], ["C", 0.1667, 0.1667, 0.4855], ["C", 0.3333, 0.5, 0.4855], ["C", 0.5, 0.8333, 0.4855], ["C", 0.5, 0.3333, 0.4855], ["C", 0.6667, 0.6667, 0.4855], ["C", 0.8333, 0.0, 0.4855], ["C", 0.6667, 0.1667, 0.4855], ["C", 0.8333, 0.5, 0.4855], ["C", 0.0, 0.8333, 0.4855], ["C", 0.0, 0.3333, 0.4855], ["Si", 0.1667, 0.6667, 0.4433], ["Si", 0.3333, 0.0, 0.4433], ["Si", 0.1667, 0.1667, 0.4433], ["Si", 0.3333, 0.5, 0.4433], ["Si", 0.5, 0.8333, 0.4433], ["Si", 0.5, 0.3333, 0.4433], ["Si", 0.6667, 0.6667, 0.4433], ["Si", 0.8333, 0.0, 0.4433], ["Si", 0.6667, 0.1667, 0.4433], ["Si", 0.8333, 0.5, 0.4433], ["Si", 0.0, 0.8333, 0.4433], ["Si", 0.0, 0.3333, 0.4433], ["C", 1.0, 0.5, 0.4294], ["C", 0.1667, 0.8333, 0.4294], ["C", 0.0, 0.0, 0.4294], ["C", 0.1667, 0.3333, 0.4294], ["C", 0.3333, 0.6667, 0.4294], ["C", 0.3333, 0.1667, 0.4294], ["C", 0.5, 0.5, 0.4294], ["C", 0.6667, 0.8333, 0.4294], ["C", 0.5, 1.0, 0.4294], ["C", 0.6667, 0.3333, 0.4294], ["C", 0.8333, 0.6667, 0.4294], ["C", 0.8333, 0.1667, 0.4294], ["Si", 1.0, 0.5, 0.3871], ["Si", 0.1667, 0.8333, 0.3871], ["Si", 0.0, 0.0, 0.3871], ["Si", 0.1667, 0.3333, 0.3871], ["Si", 0.3333, 0.6667, 0.3871], ["Si", 0.3333, 0.1667, 0.3871], ["Si", 0.5, 0.5, 0.3871], ["Si", 0.6667, 0.8333, 0.3871], ["Si", 0.5, 1.0, 0.3871], ["Si", 0.6667, 0.3333, 0.3871], ["Si", 0.8333, 0.6667, 0.3871], ["Si", 0.8333, 0.1667, 0.3871], ["C", 0.1667, 0.6667, 0.373], ["C", 0.3333, 0.0, 0.373], ["C", 0.1667, 0.1667, 0.373], ["C", 0.3333, 0.5, 0.373], ["C", 0.5, 0.8333, 0.373], ["C", 0.5, 0.3333, 0.373], ["C", 0.6667, 0.6667, 0.373], ["C", 0.8333, 0.0, 0.373], ["C", 0.6667, 0.1667, 0.373], ["C", 0.8333, 0.5, 0.373], ["C", 0.0, 0.8333, 0.373], ["C", 0.0, 0.3333, 0.373], ["H", 0.1667, 0.6667, 0.3491], ["H", 0.3333, 0.0, 0.3491], ["H", 0.1667, 0.1667, 0.3491], ["H", 0.3333, 0.5, 0.3491], ["H", 0.5, 0.8333, 0.3491], ["H", 0.5, 0.3333, 0.3491], ["H", 0.6667, 0.6667, 0.3491], ["H", 0.8333, 0.0, 0.3491], ["H", 0.6667, 0.1667, 0.3491], ["H", 0.8333, 0.5, 0.3491], ["H", 0.0, 0.8333, 0.3491], ["H", 0.0, 0.3333, 0.3491], ["Si", 0.9969, 0.5034, 0.9991], ["Si", 0.1653, 0.838, 0.0002], ["Si", 0.9971, 0.0039, 0.9995], ["Si", 0.1658, 0.3378, 0.9991], ["Si", 0.3301, 0.6677, 0.0006], ["Si", 0.3337, 0.1711, 0.0009], ["Si", 0.4996, 0.5008, 0.0003], ["Si", 0.6618, 0.8311, 0.9997], ["Si", 0.4981, 0.0033, 0.9987], ["Si", 0.665, 0.3374, 0.9997], ["Si", 0.8346, 0.6706, 0.0018], ["Si", 0.8292, 0.1655, 0.9993], ["C", 0.164, 0.6693, 0.0136], ["C", 0.3332, 0.0028, 0.0138], ["C", 0.165, 0.1703, 0.0132], ["C", 0.3324, 0.5015, 0.0138], ["C", 0.4974, 0.8361, 0.0133], ["C", 0.4994, 0.3355, 0.0148], ["C", 0.6652, 0.6676, 0.0142], ["C", 0.8296, 0.9998, 0.0136], ["C", 0.665, 0.169, 0.0129], ["C", 0.8319, 0.5015, 0.0141], ["C", 0.0006, 0.8392, 0.0146], ["C", 0.9973, 0.3348, 0.0127], ["Si", 0.1658, 0.667, 0.056], ["Si", 0.3336, 0.0002, 0.0561], ["Si", 0.1661, 0.1673, 0.0559], ["Si", 0.333, 0.4997, 0.0561], ["Si", 0.4995, 0.8341, 0.0558], ["Si", 0.5001, 0.3338, 0.0564], ["Si", 0.6662, 0.6667, 0.0562], ["Si", 0.8325, 0.9995, 0.0559], ["Si", 0.6662, 0.1669, 0.0557], ["Si", 0.833, 0.4998, 0.0562], ["Si", 0.0004, 0.8349, 0.0564], ["Si", 0.9993, 0.3335, 0.0556], ["C", 0.1667, 0.5, 0.0702], ["C", 0.3333, 0.8333, 0.0702], ["C", 0.1667, 1.0, 0.0702], ["C", 0.3333, 0.3333, 0.0702], ["C", 0.5, 0.6667, 0.0702], ["C", 0.5, 0.1667, 0.0702], ["C", 0.6667, 0.5, 0.0702], ["C", 0.8333, 0.8333, 0.0702], ["C", 0.6667, 1.0, 0.0702], ["C", 0.8333, 0.3333, 0.0702], ["C", 0.0, 0.6667, 0.0702], ["C", 0.0, 0.1667, 0.0702], ["Si", 0.1667, 0.5, 0.1125], ["Si", 0.3333, 0.8333, 0.1125], ["Si", 0.1667, 1.0, 0.1125], ["Si", 0.3333, 0.3333, 0.1125], ["Si", 0.5, 0.6667, 0.1125], ["Si", 0.5, 0.1667, 0.1125], ["Si", 0.6667, 0.5, 0.1125], ["Si", 0.8333, 0.8333, 0.1125], ["Si", 0.6667, 1.0, 0.1125], ["Si", 0.8333, 0.3333, 0.1125], ["Si", 0.0, 0.6667, 0.1125], ["Si", 0.0, 0.1667, 0.1125], ["C", 0.1667, 0.6667, 0.1266], ["C", 0.3333, 0.0, 0.1266], ["C", 0.1667, 0.1667, 0.1266], ["C", 0.3333, 0.5, 0.1266], ["C", 0.5, 0.8333, 0.1266], ["C", 0.5, 0.3333, 0.1266], ["C", 0.6667, 0.6667, 0.1266], ["C", 0.8333, 0.0, 0.1266], ["C", 0.6667, 0.1667, 0.1266], ["C", 0.8333, 0.5, 0.1266], ["C", 0.0, 0.8333, 0.1266], ["C", 0.0, 0.3333, 0.1266], ["Si", 0.1667, 0.6667, 0.1687], ["Si", 0.3333, 0.0, 0.1687], ["Si", 0.1667, 0.1667, 0.1687], ["Si", 0.3333, 0.5, 0.1687], ["Si", 0.5, 0.8333, 0.1687], ["Si", 0.5, 0.3333, 0.1687], ["Si", 0.6667, 0.6667, 0.1687], ["Si", 0.8333, 0.0, 0.1687], ["Si", 0.6667, 0.1667, 0.1687], ["Si", 0.8333, 0.5, 0.1687], ["Si", 0.0, 0.8333, 0.1687], ["Si", 0.0, 0.3333, 0.1687], ["C", 1.0, 0.5, 0.1826], ["C", 0.1667, 0.8333, 0.1826], ["C", 0.0, 0.0, 0.1826], ["C", 0.1667, 0.3333, 0.1826], ["C", 0.3333, 0.6667, 0.1826], ["C", 0.3333, 0.1667, 0.1826], ["C", 0.5, 0.5, 0.1826], ["C", 0.6667, 0.8333, 0.1826], ["C", 0.5, 1.0, 0.1826], ["C", 0.6667, 0.3333, 0.1826], ["C", 0.8333, 0.6667, 0.1826], ["C", 0.8333, 0.1667, 0.1826], ["Si", 1.0, 0.5, 0.2249], ["Si", 0.1667, 0.8333, 0.2249], ["Si", 0.0, 0.0, 0.2249], ["Si", 0.1667, 0.3333, 0.2249], ["Si", 0.3333, 0.6667, 0.2249], ["Si", 0.3333, 0.1667, 0.2249], ["Si", 0.5, 0.5, 0.2249], ["Si", 0.6667, 0.8333, 0.2249], ["Si", 0.5, 1.0, 0.2249], ["Si", 0.6667, 0.3333, 0.2249], ["Si", 0.8333, 0.6667, 0.2249], ["Si", 0.8333, 0.1667, 0.2249], ["C", 0.1667, 0.6667, 0.239], ["C", 0.3333, 0.0, 0.239], ["C", 0.1667, 0.1667, 0.239], ["C", 0.3333, 0.5, 0.239], ["C", 0.5, 0.8333, 0.239], ["C", 0.5, 0.3333, 0.239], ["C", 0.6667, 0.6667, 0.239], ["C", 0.8333, 0.0, 0.239], ["C", 0.6667, 0.1667, 0.239], ["C", 0.8333, 0.5, 0.239], ["C", 0.0, 0.8333, 0.239], ["C", 0.0, 0.3333, 0.239], ["H", 0.1667, 0.6667, 0.2629], ["H", 0.3333, 0.0, 0.2629], ["H", 0.1667, 0.1667, 0.2629], ["H", 0.3333, 0.5, 0.2629], ["H", 0.5, 0.8333, 0.2629], ["H", 0.5, 0.3333, 0.2629], ["H", 0.6667, 0.6667, 0.2629], ["H", 0.8333, 0.0, 0.2629], ["H", 0.6667, 0.1667, 0.2629], ["H", 0.8333, 0.5, 0.2629], ["H", 0.0, 0.8333, 0.2629], ["H", 0.0, 0.3333, 0.2629], ["O", 0.3621, 0.8532, 0.6955], ["O", 0.6921, 0.2105, 0.8539], ["Sn", 0.8668, 0.5175, 0.6758], ["Ti", 0.1824, 0.1284, 0.7288], ["O", 0.9686, 0.3507, 0.8506], ["Ti", 0.5516, 0.441, 0.8288], ["O", 0.6637, 0.9068, 0.7554], ["O", 0.4547, 0.3731, 0.7941], ["O", 0.9104, 0.6585, 0.7068], ["O", 0.8445, 0.1028, 0.9076], ["O", 0.3916, 0.5957, 0.7659], ["Ti", 0.8724, 0.0174, 0.6772], ["O", 0.8492, 0.8642, 0.803], ["O", 0.6735, 0.3179, 0.6494], ["O", 0.0064, 0.1586, 0.7021], ["O", 0.383, 0.9598, 0.9001], ["O", 0.1728, 0.3416, 0.6487], ["O", 0.3622, 0.154, 0.6488], ["O", 0.9086, 0.4569, 0.8072], ["Ti", 0.4812, 0.793, 0.7685], ["O", 0.6472, 0.4525, 0.6944], ["O", 0.123, 0.1804, 0.9069], ["O", 0.0251, 0.3688, 0.9166], ["O", 0.7541, 0.5539, 0.8481], ["O", 0.4386, 0.2128, 0.9121], ["Sn", 0.4752, 0.0907, 0.7482], ["O", 0.5697, 0.8722, 0.9133], ["Ti", 0.0123, 0.1933, 0.9331], ["Ti", 0.9684, 0.3215, 0.802], ["Ti", 0.9832, 0.5423, 0.922], ["O", 0.7957, 0.8067, 0.9197], ["O", 0.4472, 0.0043, 0.8455], ["O", 0.8158, 0.6408, 0.6489], ["Sn", 0.3213, 0.4829, 0.6766], ["O", 0.4975, 0.0116, 0.9611], ["O", 0.1997, 0.3096, 0.746], ["O", 0.1212, 0.9496, 0.9154], ["Ti", 0.3081, 0.9666, 0.6759], ["Ti", 0.7733, 0.6663, 0.8844], ["O", 0.1715, 0.6441, 0.9131], ["O", 0.7136, 0.6653, 0.7507], ["O", 0.9935, 0.0104, 0.9622], ["Ti", 0.9171, 0.5091, 0.8455], ["O", 0.0403, 0.1185, 0.8473], ["Sn", 0.2651, 0.8347, 0.866], ["Sn", 0.3158, 0.0186, 0.9365], ["O", 0.3565, 0.7123, 0.862], ["O", 0.3358, 0.1552, 0.7511], ["Ti", 0.9555, 0.8301, 0.9389], ["O", 0.9404, 0.3121, 0.7612], ["Ti", 0.0878, 0.028, 0.8769], ["Ti", 0.5401, 0.3749, 0.938], ["O", 0.0316, 0.0054, 0.7508], ["O", 0.3593, 0.6626, 0.6487], ["Ti", 0.8685, 0.9721, 0.8348], ["Ti", 0.6975, 0.1778, 0.6777], ["Sn", 0.7182, 0.6571, 0.7071], ["O", 0.8456, 0.328, 0.6982], ["Ti", 0.51, 0.1559, 0.8757], ["O", 0.9345, 0.6801, 0.9102], ["Sn", 0.5142, 0.8279, 0.6761], ["O", 0.3203, 0.6551, 0.9643], ["O", 0.6832, 0.0169, 0.6946], ["O", 0.3863, 0.8826, 0.7547], ["O", 0.5068, 0.999, 0.6489], ["O", 0.5069, 0.8337, 0.8085], ["O", 0.5986, 0.1542, 0.7836], ["O", 0.1614, 0.3445, 0.9618], ["O", 0.9954, 0.5111, 0.9625], ["O", 0.0761, 0.6781, 0.8509], ["O", 0.8367, 0.1235, 0.81], ["Sn", 0.0362, 0.3361, 0.7236], ["O", 0.6598, 0.3453, 0.963], ["O", 0.4765, 0.4594, 0.649], ["O", 0.8595, 0.4383, 0.8888], ["O", 0.5154, 0.6537, 0.6957], ["O", 0.8245, 0.1556, 0.6489], ["O", 0.3955, 0.5628, 0.9166], ["O", 0.1636, 0.8545, 0.9634], ["O", 0.9062, 0.8621, 0.8659], ["O", 0.4865, 0.2928, 0.8547], ["O", 0.2066, 0.0148, 0.7002], ["O", 0.215, 0.9941, 0.8594], ["O", 0.1837, 0.5041, 0.7028], ["O", 0.6164, 0.6935, 0.8804], ["Ti", 0.3125, 0.4123, 0.779], ["Ti", 0.2348, 0.5273, 0.9339], ["O", 0.6791, 0.8532, 0.6489], ["O", 0.5174, 0.1567, 0.7003], ["O", 0.0013, 0.503, 0.6483], ["O", 0.648, 0.5115, 0.9118], ["O", 0.686, 0.9333, 0.8498], ["Ti", 0.5207, 0.7375, 0.8488], ["Sn", 0.6242, 0.0545, 0.8198], ["Sn", 0.8284, 0.8717, 0.7595], ["O", 0.5028, 0.4937, 0.9637], ["O", 0.8519, 0.6854, 0.9659], ["O", 0.6581, 0.1766, 0.9079], ["O", 0.8209, 0.8727, 0.7042], ["O", 0.9837, 0.9993, 0.6487], ["Ti", 0.8565, 0.2645, 0.8832], ["O", 0.6452, 0.8194, 0.9634], ["O", 0.1628, 0.3811, 0.8028], ["O", 0.3467, 0.181, 0.9643], ["Ti", 0.5865, 0.7236, 0.9257], ["Ti", 0.4801, 0.3067, 0.6779], ["Ti", 0.6678, 0.0479, 0.9319], ["O", 0.1808, 0.8443, 0.648], ["O", 0.4877, 0.5674, 0.8315], ["O", 0.3437, 0.3196, 0.6976], ["O", 0.8222, 0.1519, 0.9623]]}, "definitions": "The barrier for holes is the channel's valence edge less the insulator's, and that for electrons is the insulator's conduction edge less the channel's. By our own rule, the glass's valence edge passes over one filled level for every 20 anions, which in oxides usually puts it 0.2 to 0.7 eV under the highest, and with nitrogen can put it further. Its conduction edge passes over up to as many empty levels that are spread over fewer than ten atoms.", "run_times": ["r²SCAN and HSE06 on the channel's crystal (8 atoms): 8 s on 16 vCPUs (Intel Xeon).", "melt, quench and vibrations of the glass with PET-MAD, 6 runs (108 atoms): 1,646 to 2,138 s each on 4 vCPUs (AMD EPYC).", "r²SCAN relaxation of the glass in the DFT code, 6 runs (108 atoms): 131 to 361 s each on 16 vCPUs (AMD EPYC).", "levels of the glass in the DFT code, once with HSE06 and twice with dielectric-dependent PBE0, 6 runs (108 atoms): 408 to 1,243 s each on 16 vCPUs (AMD EPYC, Intel Xeon).", "melt and quench of the insulator on the channel with PET-MAD, 10 runs (279 atoms): 674 to 2,128 s each on 16 vCPUs (AMD EPYC, Intel Xeon).", "r²SCAN relaxation of the stack in the DFT code, 10 runs (375 atoms): 202 to 1,259 s each on 16 vCPUs (AMD EPYC, Intel Xeon)."]}